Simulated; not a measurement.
{"formula": "CuMg2(PO4)2", "space_group": "P-1", "property": "relaxed structure and formation energy", "method": {"name": "r²SCAN", "program": "dft", "known_error": "On oxides and halides in our tests, it missed measured formation enthalpies by 0.07 eV per atom and volumes by 1% on average. Its competing phases and elements may have used one too. Put on one zero, their energies agreed within 0.13 meV per atom in nine of ten, but about one magnetic run in fifty ended in another state."}, "notes": ["A learned potential took the relaxation's first steps, and DFT finished it. No distortion of lower symmetry was looked for, except any that an order of spins or orbitals brings, so the crystal may be unstable against one.", "The hull is built from a list of measured and predicted phases of these elements, in the same method. Most of those were relaxed by a learned potential and then loosely by DFT, which in a few left the potential's cell as it was.", "In our tests the cohesive energies of 22 transition metals missed by 0.4 eV per atom on average, and a compound carries its elements' errors in proportion.", "A label such as O1 counts that element's sites, in the structure's order.", "The formation energy is relative to fcc Cu, hcp Mg, black P (measured enthalpies usually start from red P or else from white P, which lies higher) and O₂ molecules.", "Our list of phases has no other structure of this formula, so none was compared.", "r²SCAN can choose the wrong magnetic order, or give one to a crystal that really has none."], "caution": "Some of these results are doubtful; see the notes after them.", "values": {"formation_energy_eV_per_atom": -2.469, "energy_above_hull_meV_per_atom": 0, "cohesive_energy_eV_per_atom": 5.3, "band_gap_eV": 1.88, "gap_is_direct": false, "least_direct_gap_eV": 2.18, "density_g_per_cm3": 3.5, "volume_Å3_per_atom": 11.03, "magnetic_order": "ferromagnetic", "kind_of_order_is_decided_in_this_method": false, "net_moment_μB_per_formula_unit": 1.0, "dimensions_of_bonding": 3, "is_polar": false, "nearest_neighbours_Å": {"P–O": 1.51, "Cu–O": 1.91, "Mg–O": 1.99}, "neighbours": {"Cu": "4 O (2 at 1.91 and 2 at 2.00 Å) [CuO₄ square]", "Mg": "5 O at 1.99 to 2.08 Å [distorted MgO₅ trigonal bipyramid]", "P": "4 O (1 at 1.51, 1 at 1.54 and 2 at 1.56 Å)", "O1": "1 P at 1.51 Å and 1 Mg at 1.99 Å", "O2 and O3": "1 P at 1.56 Å, 1 Cu at 1.91 to 2.00 Å and 1 Mg at 2.06 to 2.08 Å", "O4": "1 P at 1.54 Å and 2 Mg at 2.04 Å"}, "shortest_distances_of_other_pairs_Å": {"Mg–Mg": 3.1, "Cu–Mg": 3.27}, "lowest_mixture_of_other_formulas": [{"formula": "Mg2P2O7", "space_group": "P2_1/c", "share_of_atoms": 0.846, "formation_energy_eV_per_atom": -2.772, "structure_is_from": "the Materials Project"}, {"formula": "CuO", "space_group": "C2/c", "share_of_atoms": 0.154, "formation_energy_eV_per_atom": -0.771, "structure_is_from": "the Materials Project"}], "energy_above_that_mixture_meV_per_atom": -4}, "structure": {"cell": {"a": 4.836, "b": 5.248, "c": 6.42, "alpha": 71.35, "beta": 86.95, "gamma": 68.59}, "sites": [["Cu", "1a", 0, 0, 0], ["Mg", "2i", 0.2849, 0.2459, 0.3082], ["P", "2i", 0.3604, 0.3538, 0.7745], ["O", "2i", 0.1491, 0.6606, 0.6621], ["O", "2i", 0.2377, 0.2232, -0.0041], ["O", "2i", 0.3312, 0.6402, 0.1724], ["O", "2i", 0.399, 0.1586, 0.6316]], "relaxed_in": "r²SCAN", "before_relaxation": {"source": "a calculated one from the Open Quantum Materials Database", "space_group": "P-1", "cell": {"a": 4.784, "b": 5.244, "c": 6.401, "alpha": 71.36, "beta": 86.34, "gamma": 68.88}, "sites": [["Cu", "1a", 0, 0, 0], ["Mg", "2i", 0.2844, 0.245, 0.311], ["P", "2i", 0.3606, 0.3526, 0.774], ["O", "2i", 0.1524, 0.6609, 0.6578], ["O", "2i", 0.237, 0.2254, 0.0004], ["O", "2i", 0.326, 0.6392, 0.1772], ["O", "2i", 0.3933, 0.1526, 0.634]]}}, "notes_on_the_results": {"notes": ["Another state ties with parallel spins, which are shown by convention.", "Through its 4 O, Cu shares corners with 4 Mg and 4 P. Through its 5 O, Mg shares an edge with 1 Mg, and corners with 2 Cu and 5 P. Through its 4 O, P shares corners with 2 Cu and 5 Mg.", "The magnetic order is undecided, since the lowest states are too close to rank with confidence.", "The gap depends on the order: in r²SCAN and on the same k-points, another state, with opposed spins and no net moment, has a gap that is 0.07 eV wider.", "The band gap runs from the top of the valence bands at the zone-boundary point k = (0.5, 0, −0.5) in the majority spin to the bottom of the conduction bands at a point near k = (0.26, 0.52, −0.3) in the other. The least direct gap within one spin lies at the zone-boundary point k = (0.5, 0.5, 0). Here k is in the reciprocal axes of the conventional cell.", "Without a U, the gap in r²SCAN of a compound with moments on an open d shell can be several times too narrow."]}, "run_times": {"relaxation_and_ground_state": ["The learned potential PET-MAD, first guess at the structure, which DFT may not use (13 atoms): 12 s on 4 vCPUs (Intel Xeon).", "r²SCAN single point, 8 runs (13 atoms): from 8 s (75 k-points, light settings) to 16 s (80 k-points, spin-polarised, light settings) on 4 vCPUs (AMD EPYC), summing to 98 s.", "r²SCAN single point, 11 runs (spin-polarised): from 7 s (26 atoms, 36 k-points, light settings) to 24 s (26 atoms, 160 k-points) on 16 vCPUs (AMD EPYC), summing to 2.2 min.", "r²SCAN relaxation (13 atoms, 75 k-points, spin-polarised, 6 steps): 12 s on 16 vCPUs (AMD EPYC).", "r²SCAN single point with band energies, 2 runs (13 atoms, 320 k-points, spin-polarised): 19 s (bands at 59 k-points) and 28 s (bands at 228 k-points) on 16 vCPUs (AMD EPYC).", "Together these used 59 vCPU-minutes."]}}